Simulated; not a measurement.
{"formula": "ZnSbAsO6", "space_group": "P-31c", "property": "orbital make-up of the electronic states", "method": {"name": "r²SCAN, with Löwdin's projections of the states", "program": "our DFT code", "known_error": "In our tests on 61 crystals, our DFT code and VASP agreed within 0.05 eV on a centre and 1 point on a share nine times in ten, but another choice of orbitals often changes a share by 10 to 60% of itself, and typically moves a centre by 0.1 eV, or by 0.3 for an early metal's d and 0.7 for a metal's p."}, "notes": ["Our DFT code projects the states on free atoms' orbitals, made orthogonal by Löwdin's method, and our own script averages over energy, so counts and shares are approximate.", "A shell's centre is the mean energy of the middle 80% of its filled states, over all its element's atoms, and its marks are the means around their 10% and 90% points. Its count includes its share of the bonds, so a formally empty shell has one too.", "What a shell has below the lowest energy that is counted, as in the 2s bands of N, O and F, is left out, so its count can be short.", "In our tests against measurement (in arXiv:1505.05245 and arXiv:2007.11150), r²SCAN put the d states of Zn and Cd 1.6 to 3.2 eV too high.", "Energies are from the valence-band top, and states are counted down to −12 eV, or −17 for Zn 3d, Sb 5s and As 4s. A shell may have gaps between its marks, so its centre is a mean and needn't be a level. Weight in a distant band can pull a mark far out, and the centre too.", "The shares of the highest filled and the lowest empty state are means over any states that are degenerate with them. Those within 0.3 eV can differ, since a flatter band nearby can outweigh that state.", "These states are calculated without spin–orbit coupling, which would split Sb 5p.", "The remaining notes are on the crystal's structure and ground state.", "The gap in r²SCAN is typically 20 to 30% too narrow, by our tests."], "caution": "Some of these results are doubtful; see the notes after them.", "structure": {"cell": {"a": 4.994, "c": 8.97}, "sites": [["Zn", "2b", 0, 0, 0], ["Sb", "2c", "1/3", "2/3", 0.25], ["As", "2d", "2/3", "1/3", 0.25], ["O", "12i", 0.0215, 0.3685, 0.6347]], "relaxed_in": "r²SCAN", "starting_structure": "a calculated one from the Alexandria database"}, "values": {"filled_shells": {"Zn 3d": {"electrons_per_atom": 10.0, "centre_eV": -3.95, "lower_mark_eV": -4.9, "upper_mark_eV": -2.3}, "Sb 5s": {"electrons_per_atom": 0.7, "centre_eV": -8.04, "lower_mark_eV": -10.0, "upper_mark_eV": -6.1}, "Sb 5p": {"electrons_per_atom": 1.1, "centre_eV": -4.61, "lower_mark_eV": -6.3, "upper_mark_eV": -2.4}, "As 4s": {"electrons_per_atom": 0.7, "centre_eV": -9.49, "lower_mark_eV": -10.2, "upper_mark_eV": -7.3}, "As 4p": {"electrons_per_atom": 1.1, "centre_eV": -5.34, "lower_mark_eV": -6.3, "upper_mark_eV": -3.2}, "O 2p": {"electrons_per_atom": 5.0, "centre_eV": -2.62, "lower_mark_eV": -6.4, "upper_mark_eV": -0.4}}, "shares_within_0.3_eV_of_the_valence_band_top_percent": {"O 2p": 96, "Zn 3d": 2, "the rest": 1}, "shares_within_0.3_eV_of_the_conduction_band_bottom_percent": {"Sb 5s": 17, "O 2p": 15, "As 4s": 15, "the rest": 52}, "shares_of_the_highest_filled_state_percent": {"O 2p": 97, "Zn 3d": 2, "the rest": 1}, "shares_of_the_lowest_empty_state_percent": {"Sb 5s": 18, "As 4s": 15, "O 2p": 11, "the rest": 56}}, "ground_state": {"method": "r²SCAN", "program": "our DFT code", "energy_above_hull_meV_per_atom": 53, "magnetic_order": "none"}, "notes_on_the_results": {"notes": ["The rest of the states lies in shells that aren't named, such as most elements' outer s, or in no orbital, as between the atoms. At the conduction-band bottom it is so large that the named shells are a poor description. Most metals' empty p shells aren't projected on, so their neighbours' counts and shares take in part of that weight."]}, "run_times": {"this_property": ["Our DFT code, r²SCAN single point with density of states (18 atoms, 108 k-points, 1,183-point k-mesh for the density of states): 14 s on 16 vCPUs (AMD EPYC)."]}}